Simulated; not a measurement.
{"material": "amorphous Y₀.₇Zr₀.₃O₁.₆₅ on Si", "family": "amorphous insulators on silicon, germanium and other cubic channels", "design": {"channel": "Si", "host": "Y", "guest": "Zr", "share": 0.3, "nitrogen": 0}, "what": "one cell of amorphous Y₀.₇Zr₀.₃O₁.₆₅", "formula": "Y26Zr11O61", "method": "Quenched from the melt with the learned potential PET-MAD, which also gave the vibrations, and relaxed with its cell in r²SCAN (our DFT code). The gap with vibrations is from one snapshot, so its difference from the gap at rest is noisy. A gap is at Γ. It passes over one filled level for every 20 anions, and up to as many empty ones that are spread over fewer than ten atoms. The optical permittivity is from r²SCAN in VASP.", "check_against_measurements": {"summary": "This method failed its check, against internal photoemission from one group on 12 channels and photoemission from seven groups on silicon. Between channels, a change in the insulator's conduction edge over the channel's valence edge was 0.68 eV off (root mean square), where 0.5 was allowed and predicting no change gives 0.70. A change of insulator was 0.69 eV off for electrons, against 0.64, and 0.87 for holes, against 0.92. Without silica, both were about twice as far off as predicting no change. Against internal photoemission, the conduction edges of insulators other than silica lay 0.5 eV too low on silicon, on average, and 0.5 eV too high on germanium. Barriers for holes were 0.7 eV too high on average, and Al₂O₃'s and HfO₂'s on silicon 0.9 to 2.3 eV too high. Nine of the alloy channels weren't compared, SiGe among them. The channel's gap, which the barrier for electrons subtracts, is unchecked, as are the density, the permittivity and the bonds.", "properties": {}}, "caveats": ["By our own rule, a cell is partly crystallised if its cations' strongest Bragg peak is over half a perfect crystal's. Glassy ones have 0.15 to 0.4 of it, and some lie between.", "The hybrid's gaps of these glasses can miss those of real films by about 2 eV either way. Silica's is 9.9 eV against a measured 8.9 (Afanas'ev and Stesmans, 2000)."], "quench_ps": 14.1, "partly_crystallised": false, "density_g_cm3": 5.065, "optical_permittivity_zz": 3.986, "gap_ev": {"r2scan": 4.401, "hse06": 5.45, "dielectric_dependent_pbe0": 6.216, "dielectric_dependent_pbe0_with_vibrations": 5.979}, "cations": {"Y": {"anions_around": 6.423, "median_bond_angstrom": 2.296}, "Zr": {"anions_around": 6.091, "median_bond_angstrom": 2.111}}, "largest_force_left_ev_angstrom": 0.053, "structure_from_learned_potential": {"lattice_angstrom": [[11.226, 0.0, 0.0], [0.0, 11.226, 0.0], [0.0, 0.0, 11.226]], "sites_fractional": [["O", 0.2812, 0.3876, 0.0309], ["O", 0.0084, 0.0503, 0.2918], ["O", 0.9611, 0.3293, 0.5888], ["O", 0.7831, 0.5816, 0.2228], ["Y", 0.1133, 0.4501, 0.5226], ["Zr", 0.6468, 0.9443, 0.0859], ["O", 0.2691, 0.9132, 0.0311], ["Y", 0.3709, 0.9853, 0.6097], ["Y", 0.1054, 0.6278, 0.2805], ["O", 0.3935, 0.1187, 0.446], ["O", 0.7538, 0.858, 0.2477], ["Y", 0.0531, 0.1632, 0.6315], ["O", 0.705, 0.3092, 0.2526], ["O", 0.4754, 0.2136, 0.1607], ["O", 0.9979, 0.8028, 0.2572], ["Y", 0.5998, 0.6164, 0.158], ["Zr", 0.7547, 0.101, 0.5691], ["O", 0.499, 0.9066, 0.7563], ["Y", 0.9022, 0.909, 0.3946], ["Zr", 0.8632, 0.7401, 0.1386], ["O", 0.7481, 0.2021, 0.7261], ["O", 0.7393, 0.4981, 0.5261], ["Y", 0.3947, 0.2894, 0.8604], ["O", 0.3015, 0.5452, 0.5615], ["Zr", 0.3513, 0.5539, 0.0181], ["Y", 0.3276, 0.3483, 0.2281], ["Zr", 0.368, 0.5421, 0.7266], ["O", 0.4592, 0.7064, 0.0304], ["Y", 0.8229, 0.439, 0.3565], ["O", 0.4329, 0.1536, 0.7059], ["O", 0.0041, 0.1166, 0.0494], ["O", 0.9475, 0.3602, 0.2203], ["O", 0.0414, 0.7586, 0.8377], ["Y", 0.873, 0.6465, 0.5736], ["Y", 0.3861, 0.5712, 0.3901], ["Y", 0.3722, 0.8294, 0.8836], ["Zr", 0.3543, 0.0703, 0.0989], ["O", 0.2684, 0.7136, 0.3361], ["Y", 0.355, 0.8015, 0.1951], ["O", 0.2629, 0.6216, 0.8604], ["O", 0.8581, 0.6375, 0.9541], ["Zr", 0.6064, 0.8598, 0.3709], ["Y", 0.1992, 0.0983, 0.3769], ["Y", 0.0831, 0.952, 0.1344], ["Y", 0.5646, 0.1857, 0.3431], ["O", 0.5699, 0.2332, 0.9203], ["O", 0.6708, 0.2511, 0.5021], ["O", 0.2639, 0.9706, 0.2434], ["O", 0.0191, 0.5551, 0.6709], ["O", 0.446, 0.3593, 0.3887], ["O", 0.722, 0.7823, 0.4914], ["O", 0.706, 0.1034, 0.1435], ["O", 0.2228, 0.1894, 0.1844], ["O", 0.1747, 0.0159, 0.5599], ["O", 0.1842, 0.2602, 0.5045], ["Y", 0.8702, 0.4638, 0.0667], ["Y", 0.0907, 0.8667, 0.6765], ["O", 0.9763, 0.5524, 0.4189], ["O", 0.6627, 0.4653, 0.0385], ["Zr", 0.6769, 0.3738, 0.6373], ["O", 0.5125, 0.9398, 0.2207], ["O", 0.2732, 0.8596, 0.7246], ["O", 0.288, 0.154, 0.9547], ["O", 0.4938, 0.8583, 0.5152], ["Zr", 0.08, 0.6306, 0.9505], ["O", 0.4281, 0.5175, 0.1839], ["O", 0.5086, 0.4116, 0.6603], ["O", 0.7384, 0.9872, 0.9234], ["O", 0.9795, 0.8012, 0.5324], ["O", 0.5112, 0.6666, 0.7357], ["O", 0.6925, 0.7649, 0.0441], ["O", 0.6966, 0.9666, 0.6688], ["O", 0.7573, 0.4548, 0.7787], ["O", 0.9343, 0.8682, 0.0376], ["O", 0.216, 0.4721, 0.337], ["O", 0.5195, 0.7085, 0.3086], ["Y", 0.8854, 0.1812, 0.1962], ["Y", 0.3742, 0.2881, 0.5597], ["O", 0.9985, 0.6117, 0.1189], ["O", 0.9169, 0.0711, 0.5198], ["O", 0.7503, 0.7182, 0.7355], ["O", 0.9639, 0.9899, 0.7668], ["Y", 0.5902, 0.0676, 0.8154], ["O", 0.2818, 0.378, 0.7298], ["Y", 0.8579, 0.83, 0.8615], ["Y", 0.8842, 0.1227, 0.8886], ["Zr", 0.6426, 0.2818, 0.0735], ["Y", 0.948, 0.4099, 0.7673], ["O", 0.2136, 0.6613, 0.0857], ["O", 0.6799, 0.0293, 0.4142], ["O", 0.0328, 0.235, 0.819], ["O", 0.461, 0.4844, 0.8872], ["Y", 0.1293, 0.2638, 0.9991], ["O", 0.8185, 0.2742, 0.0154], ["O", 0.4976, 0.99, 0.9888], ["Zr", 0.6094, 0.8041, 0.6497], ["Y", 0.6555, 0.5893, 0.8681], ["O", 0.0378, 0.4519, 0.9426]]}, "structure_after_r2scan": {"lattice_angstrom": [[11.005, 0.092, 0.043], [0.092, 11.318, 0.093], [0.043, 0.093, 11.295]], "sites_fractional": [["O", 0.2829, 0.389, 0.0333], ["O", 0.0096, 0.0494, 0.2902], ["O", 0.9591, 0.3299, 0.593], ["O", 0.7769, 0.5837, 0.2186], ["Y", 0.1156, 0.4472, 0.5135], ["Zr", 0.6482, 0.9513, 0.0936], ["O", 0.269, 0.9179, 0.0333], ["Y", 0.3689, 0.9905, 0.6127], ["Y", 0.1049, 0.6313, 0.2795], ["O", 0.398, 0.121, 0.4468], ["O", 0.7546, 0.8625, 0.2481], ["Y", 0.0551, 0.166, 0.6352], ["O", 0.7078, 0.3106, 0.2545], ["O", 0.4768, 0.2143, 0.1636], ["O", 0.9944, 0.8052, 0.2551], ["Y", 0.5946, 0.6183, 0.1457], ["Zr", 0.7558, 0.0885, 0.5774], ["O", 0.4977, 0.9067, 0.7592], ["Y", 0.8996, 0.9161, 0.3905], ["Zr", 0.8606, 0.7385, 0.1424], ["O", 0.7492, 0.1905, 0.7293], ["O", 0.743, 0.4902, 0.5243], ["Y", 0.3963, 0.2928, 0.8609], ["O", 0.3087, 0.534, 0.5568], ["Zr", 0.3384, 0.5583, 0.0167], ["Y", 0.3305, 0.3502, 0.2291], ["Zr", 0.3572, 0.5438, 0.7272], ["O", 0.4557, 0.7051, 0.0242], ["Y", 0.8224, 0.4431, 0.351], ["O", 0.4339, 0.1536, 0.7093], ["O", 0.0058, 0.1106, 0.0493], ["O", 0.9534, 0.3598, 0.2175], ["O", 0.0178, 0.747, 0.8094], ["Y", 0.8744, 0.6447, 0.5704], ["Y", 0.391, 0.5691, 0.386], ["Y", 0.3663, 0.8319, 0.8845], ["Zr", 0.3543, 0.0737, 0.1031], ["O", 0.2693, 0.7145, 0.3358], ["Y", 0.3544, 0.8035, 0.1946], ["O", 0.2533, 0.6299, 0.8597], ["O", 0.8512, 0.6342, 0.9538], ["Zr", 0.6036, 0.8554, 0.3731], ["Y", 0.1987, 0.1004, 0.3768], ["Y", 0.0843, 0.9469, 0.1319], ["Y", 0.5713, 0.1792, 0.3438], ["O", 0.5733, 0.2314, 0.9244], ["O", 0.6616, 0.2364, 0.5118], ["O", 0.262, 0.9729, 0.243], ["O", 0.0313, 0.5541, 0.6545], ["O", 0.4513, 0.362, 0.3871], ["O", 0.7138, 0.7703, 0.4928], ["O", 0.7061, 0.1066, 0.1552], ["O", 0.2232, 0.1944, 0.1884], ["O", 0.1739, 0.0181, 0.5569], ["O", 0.1894, 0.2604, 0.5063], ["Y", 0.8705, 0.4648, 0.0637], ["Y", 0.0824, 0.8704, 0.67], ["O", 0.9734, 0.5542, 0.4132], ["O", 0.6586, 0.4639, 0.0351], ["Zr", 0.6898, 0.3632, 0.6371], ["O", 0.5099, 0.9439, 0.2257], ["O", 0.2653, 0.8687, 0.7291], ["O", 0.2887, 0.1594, 0.9595], ["O", 0.4893, 0.8625, 0.516], ["Zr", 0.0627, 0.6512, 0.9536], ["O", 0.423, 0.5225, 0.1806], ["O", 0.5199, 0.4069, 0.672], ["O", 0.7461, 0.9933, 0.935], ["O", 0.9728, 0.8033, 0.5269], ["O", 0.5023, 0.6645, 0.7282], ["O", 0.6968, 0.7783, 0.0467], ["O", 0.7072, 0.9513, 0.6819], ["O", 0.7701, 0.4437, 0.7782], ["O", 0.9678, 0.8293, 0.0216], ["O", 0.2168, 0.4747, 0.3344], ["O", 0.522, 0.7091, 0.3023], ["Y", 0.8889, 0.1837, 0.1977], ["Y", 0.3842, 0.2913, 0.5599], ["O", 0.9924, 0.607, 0.1256], ["O", 0.9204, 0.0747, 0.5199], ["O", 0.745, 0.7081, 0.736], ["O", 0.9652, 0.9988, 0.7644], ["Y", 0.59, 0.0651, 0.8209], ["O", 0.2786, 0.3801, 0.7316], ["Y", 0.8432, 0.8282, 0.8598], ["Y", 0.8866, 0.1285, 0.8876], ["Zr", 0.6425, 0.2825, 0.0761], ["Y", 0.9678, 0.4191, 0.7676], ["O", 0.2074, 0.6735, 0.086], ["O", 0.6889, 0.0187, 0.4199], ["O", 0.0391, 0.241, 0.8239], ["O", 0.4526, 0.488, 0.8852], ["Y", 0.1283, 0.2677, 0.0065], ["O", 0.8222, 0.2744, 0.0198], ["O", 0.4989, 0.994, 0.9927], ["Zr", 0.6048, 0.7996, 0.6506], ["Y", 0.6487, 0.5705, 0.8535], ["O", 0.0426, 0.466, 0.9449]]}, "run_times": ["r²SCAN and HSE06 on the channel's crystal in our DFT code (8 atoms): 26 s on 16 vCPUs (Intel Xeon).", "melt, quench and vibrations of the glass with PET-MAD, 6 runs (98 atoms): 1,967 to 2,085 s each on 4 vCPUs (AMD EPYC).", "r²SCAN relaxation of the glass in our DFT code, 6 runs (98 atoms): 103 to 769 s each on 16 vCPUs (AMD EPYC, Intel Xeon).", "levels of the glass in our DFT code, once with HSE06 and twice with dielectric-dependent PBE0, 6 runs (98 atoms): 238 to 758 s each on 16 vCPUs (AMD EPYC, Intel Xeon).", "melt and quench of the insulator on the channel with PET-MAD, 10 runs (210 atoms): 757 to 1,905 s each on 16 vCPUs (AMD EPYC, Intel Xeon).", "r²SCAN relaxation of the stack in our DFT code, 10 runs (210 atoms): 91 to 333 s each on 16 vCPUs (AMD EPYC, Intel Xeon)."]}